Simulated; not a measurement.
{"formula": "Ba3GeS5", "space_group": "Pnma", "property": "relaxed structure and ground state", "method": {"name": "PBE0", "program": "dft", "in_general": "The crystal is relaxed with density functional theory in a plane-wave PAW code, using PBE0, a hybrid functional with a quarter of exact exchange, with spin. DFT starts from a learned potential's guess (PET-MAD or PET-OMat) where that lies near the starting structure, and from the starting structure too where the guess goes far. A few collinear magnetic orders are tried wherever a moment survives, and the relaxation keeps the starting symmetry unless such an order lowers it. All this is at 0 K, for perfectly ordered crystals, without zero-point energy, spin–orbit coupling, a Hubbard U or long-range dispersion forces. Here r²SCAN relaxes each crystal first and searches its magnetic orders. PBE0 then relaxes it again on a coarser k-mesh, and its energy is corrected to the usual mesh by the change that r²SCAN shows between the two. In HSE06, where we tested it, that leaves an error of about 2 meV per atom in an insulator, and up to 20 in a metal. Where both functionals give a crystal no moments and a gap of over 0.15 eV, and r²SCAN shows that the coarser mesh displaces its structure, that is corrected in the same way.", "caveats": ["Here k is in the reciprocal axes of the conventional cell. PBE0 is meant for wide gaps. In our tests, those that it put under 5 eV were 0.5 eV too wide on average, though ZnO's and AgCl's were a little too narrow."]}, "values": {"volume_Å3_per_atom": 27.92, "density_g_per_cm3": 4.26, "formation_energy_eV_per_atom": -1.802, "band_gap_eV": 3.94, "least_direct_gap_eV": 4.04, "magnetic_order": "none"}, "structure": {"cell": {"a": 12.097, "b": 9.568, "c": 8.683}, "sites": [["Ba", "4c", 0.0187, 0.25, 0.1157], ["Ba", "8d", 0.1838, 0.0185, 0.5775], ["Ge", "4c", 0.402, 0.25, 0.8038], ["S", "4c", 0.2218, 0.25, 0.8493], ["S", "4c", 0.266, 0.25, 0.3177], ["S", "4c", 0.4988, 0.25, 0.0167], ["S", "8d", 0.0554, 0.561, 0.1766]], "relaxed_in": "PBE0", "starting_structure": "a measured one from the Crystallography Open Database", "before_relaxation": {"space_group": "Pnma", "cell": {"a": 12.053, "b": 9.55, "c": 8.598}, "sites": [["Ba", "4c", 0.0215, 0.25, 0.1114], ["Ba", "8d", 0.1808, 0.0182, 0.5771], ["Ge", "4c", 0.4008, 0.25, 0.805], ["S", "4c", 0.2196, 0.25, 0.851], ["S", "4c", 0.2664, 0.25, 0.3186], ["S", "4c", 0.4972, 0.25, 0.0214], ["S", "8d", 0.0571, 0.5592, 0.1806]]}}, "measured": ["Measured at an unlisted temperature: a = 12.053 Å, b = 9.550 Å and c = 8.598 Å (Pan et al., Journal of Solid State Chemistry, 2014; COD 1562237). The relaxed volume is 1.6% larger. In the measured cell, the relaxed fractional coordinates put every atom within 0.05 Å of its measured place."], "notes_on_the_results": {"notes": ["Relaxed Ba₃GeS₅: space group Pnma, 36 atoms in the primitive cell, 27.92 Å³ per atom, 4.26 g/cm³", "Neighbours: Ba1 has 8 S at 3.05 to 3.47 Å [distorted BaS₈ triangular dodecahedron]. Ba2 has 9 S at 3.25 to 3.89 Å and 1 Ge at 3.65 Å. Ge has 4 S (2 at 2.18, 1 at 2.19 and 1 at 2.21 Å) [GeS₄ tetrahedron]. S1 and S3 have 1 Ge at 2.19 to 2.21 Å and 5 Ba at 3.20 to 3.44 Å. S2 has 6 Ba at 3.11 to 3.47 Å. S4 has 1 Ge at 2.18 Å and 5 Ba at 3.05 to 3.89 Å.", "Formation energy: −1.802 eV per atom, from bcc Ba (space group Im-3m), Ge (space group Fd-3m) and orthorhombic S₈ (space group Fddd).", "Magnetism: no moments.", "r²SCAN had relaxed the crystal to 27.99 Å³ per atom.", "Band gap (PBE0): 3.94 eV, indirect, from Γ to a point near k = (0, 0, 0.47). The least direct gap is 4.04 eV, at a point near k = (0, 0, 0.35). On this structure r²SCAN's gap is 2.57 eV, and its least direct gap is 2.66 eV. Here k is in the reciprocal axes of the conventional cell. PBE0 is meant for wide gaps. In our tests, those that it put under 5 eV were 0.5 eV too wide on average, though ZnO's and AgCl's were a little too narrow."]}, "run_times": {"this_calculation": ["The learned potential PET-MAD, first guess at the structure, which DFT may not use (36 atoms): 13 s on 4 vCPUs (AMD EPYC).", "r²SCAN single point, 3 runs (36 atoms): from 18 s (8 k-points) to 1.8 min (54 k-points) on 4 vCPUs, summing to 2.8 min.", "r²SCAN single point (36 atoms, 54 k-points): 13 s on 16 vCPUs (AMD EPYC).", "r²SCAN relaxation (36 atoms, 12 k-points, 5 steps): 45 s on 4 vCPUs (Intel Xeon 6975P-C).", "PBE0 relaxation (36 atoms, 8 k-points, 5 steps): 88 s on 32 vCPUs (AMD EPYC).", "r²SCAN single point with band energies, 3 runs (36 atoms, 12 k-points): from 13 s (bands at 14 k-points) to 34 s (bands at 48 k-points) on 16 vCPUs (AMD EPYC), summing to 62 s.", "PBE0 single point with band energies (36 atoms, 4 k-points, bands at 2 k-points): 32 s on 32 vCPUs (Intel Xeon).", "Together these used 99 vCPU-minutes."]}}